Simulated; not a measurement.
{"formula": "Ni5Rh2", "space_group": "C2/c", "property": "relaxed structure and formation energy", "method": {"name": "r²SCAN", "program": "dft", "known_error": "On magnetic metals in our tests, it missed measured formation enthalpies by 0.08 eV per atom and volumes by 2% on average. Its competing phases and elements may have used any of our builds. Put on one zero, their energies agreed within 0.13 meV per atom in nine of ten, but about one magnetic run in fifty ended in another state."}, "notes": ["A learned potential took the relaxation's first steps, and DFT finished it. No distortion of lower symmetry was looked for, except any that an order of spins or orbitals brings, so the crystal may be unstable against one.", "The hull is built from a list of measured and predicted phases of these elements, in the same method. Most of those were relaxed by a learned potential and then loosely by DFT, which in a few left the potential's cell as it was.", "In our tests the cohesive energies of 22 transition metals missed by 0.4 eV per atom on average, and a compound carries its elements' errors in proportion.", "The states at the Fermi level are averaged over about 0.1 eV.", "A label such as Ni1 counts that element's sites, in the structure's order.", "The formation energy is relative to ferromagnetic fcc Ni and fcc Rh.", "Our list of phases has no other structure of this formula, so none was compared.", "The calculation leaves out spin–orbit coupling, which is strong on Rh, and can change or remove the moments, and with them the order and any gap.", "r²SCAN can give a metal moments that are too large, or that the real one lacks, and can choose the wrong order."], "values": {"formation_energy_eV_per_atom": 0.029, "energy_above_hull_meV_per_atom": 31, "cohesive_energy_eV_per_atom": 4.85, "band_gap_eV": 0.0, "states_at_fermi_level_per_eV_per_atom": 1.22, "unenhanced_sommerfeld_coefficient_mJ_per_K2_per_mol_of_atoms": 2.88, "density_g_per_cm3": 10.16, "volume_Å3_per_atom": 11.66, "magnetic_order": "ferromagnetic", "kind_of_order_is_decided_in_this_method": true, "net_moment_μB_per_formula_unit": 6.12, "dimensions_of_bonding": 3, "is_polar": false, "nearest_neighbours_Å": {"Ni–Ni": 2.48, "Ni–Rh": 2.49}, "neighbours": {"Ni1": "6 Ni (2 at 2.53, 2 at 2.55 and 2 at 2.59 Å) and 6 Rh (2 at 2.53, 2 at 2.54 and 2 at 2.60 Å) [anticuboctahedron]", "Ni2": "8 Ni at 2.48 to 2.59 Å and 4 Rh at 2.51 to 2.62 Å [anticuboctahedron]", "Ni3": "3 Rh (1 at 2.49 and 2 at 2.53 Å) and 9 Ni at 2.51 to 2.56 Å [anticuboctahedron]", "Rh": "10 Ni at 2.49 to 2.62 Å and 2 Rh at 2.62 and 2.65 Å [anticuboctahedron]"}, "lowest_mixture_of_other_formulas": [{"formula": "Ni4Rh", "space_group": "I4/m", "share_of_atoms": 0.893, "formation_energy_eV_per_atom": -0.002, "structure_is_from": "Alexandria"}, {"formula": "Rh", "share_of_atoms": 0.107}], "energy_above_that_mixture_meV_per_atom": 31}, "structure": {"cell": {"a": 11.301, "b": 4.397, "c": 6.585, "beta": 93.86}, "sites": [["Ni", "4e", 0, 0.1643, 0.25], ["Ni", "8f", 0.1459, 0.1651, 0.9638], ["Ni", "8f", 0.2138, 0.3273, 0.3189], ["Rh", "8f", 0.0759, 0.3273, 0.6056]], "relaxed_in": "r²SCAN", "before_relaxation": {"source": "a calculated one from the Alexandria database", "space_group": "C2/c", "cell": {"a": 11.431, "b": 4.451, "c": 6.663, "beta": 94.13}, "sites": [["Ni", "4e", 0, 0.1648, 0.25], ["Ni", "8f", 0.1462, 0.1654, 0.9642], ["Ni", "8f", 0.2142, 0.328, 0.3198], ["Rh", "8f", 0.0751, 0.327, 0.6059]]}}, "notes_on_the_results": {"notes": ["The relaxed crystal is itself among the listed phases, one from Alexandria."]}, "run_times": {"relaxation_and_ground_state": ["The learned potential PET-OMat, first guess at the structure, which DFT may not use (14 atoms): 10 s on 4 vCPUs (Intel Xeon).", "r²SCAN single point, 2 runs (14 atoms, spin-polarised): 65 s (60 k-points) and 96 s (576 k-points) on 4 vCPUs (Intel Xeon).", "r²SCAN single point, 31 runs: from 8 s (14 atoms, 288 k-points, light settings) to 2.0 min (28 atoms, 288 k-points, spin-polarised) on 16 vCPUs, summing to 22 min.", "r²SCAN relaxation (14 atoms, 240 k-points, spin-polarised, 7 steps): 6.8 min on 4 vCPUs (Intel Xeon).", "r²SCAN relaxation, 3 runs (spin-polarised): from 44 s (28 atoms, 126 k-points, 5 steps) to 97 s (14 atoms, 240 k-points, 6 steps) on 16 vCPUs, summing to 3.4 min.", "r²SCAN single point, 4 runs (14 atoms, 288 k-points, spin-polarised, light settings): 4.5 to 7.4 min each on 32 vCPUs (Intel Xeon), summing to 24 min.", "r²SCAN single point with band energies, 2 runs (14 atoms, 576 k-points, spin-polarised): 44 s (bands at 177 k-points) and 54 s (bands at 176 k-points) on 16 vCPUs (AMD EPYC).", "Together these used 21 vCPU-hours."]}}